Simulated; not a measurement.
{"formula": "C10H16CdN2O4S4", "space_group": "P-1", "property": "relaxed structure and formation energy", "method": {"name": "r²SCAN+rVV10", "program": "dft", "known_error": "On molecular and organic crystals with hydrogen in our tests, none with a Hubbard U, it put 14 formation energies 0.1 eV per atom below their measured enthalpies, and made volumes 5% too small, on average. Its competing phases and elements may have used one too. Put on one zero, their energies agreed within 0.13 meV per atom in nine of ten, but about one magnetic run in fifty ended in another state."}, "notes": ["The hull is built from a list of measured and predicted phases of these elements, in the same method. Most of those were relaxed by a learned potential and then loosely by DFT, which in a few left the potential's cell as it was.", "The formation energy leaves out zero-point energy, which matters with so much hydrogen.", "An organic compound can lie far above the hull and still keep, since its bonds change only over high barriers.", "The groups are judged by their atoms' distances, and leave out bonds to metals.", "A label such as H1 counts that element's sites, in the structure's order.", "The formation energy is relative to N₂ molecules, H₂ molecules, hcp Cd, graphite, O₂ molecules and orthorhombic S₈.", "Our list of phases has no other structure of this formula, so none was compared.", "The gap in r²SCAN+rVV10 is typically 20 to 30% too narrow, by our tests."], "values": {"formation_energy_eV_per_atom": -0.287, "energy_above_hull_meV_per_atom": 218, "cohesive_energy_eV_per_atom": 4.32, "band_gap_eV": 4.55, "gap_is_direct": true, "least_direct_gap_eV": 4.55, "density_g_per_cm3": 1.98, "volume_Å3_per_atom": 10.6, "magnetic_order": "none", "covalent_groups_of_non_metals_per_formula_unit": {"CNS": 2, "C4H8O2S": 2}, "dimensions_of_bonding": 1, "is_polar": false, "nearest_neighbours_Å": {"H–C": 1.09, "N–C": 1.17, "O–S": 1.45, "C–S": 1.63, "N–Cd": 2.23}, "neighbours": {"N": "1 C at 1.17 Å and 1 Cd at 2.23 Å (C–N–Cd 165°)", "H1, H2, H3, H4, H5, H6, H7 and H8": "1 C at 1.09 Å", "Cd": "2 N at 2.23 Å, 2 O at 2.39 Å and 2 S at 2.71 Å [CdN₂O₂S₂ octahedron]", "C1 and C4": "2 H at 1.09 Å (110 to 111° apart), 1 C at 1.52 to 1.53 Å and 1 S at 1.79 to 1.81 Å (C–C–S 103 to 104°)", "C2 and C3": "2 H at 1.09 Å (108° apart) and 2 C at 1.52 to 1.53 Å (C–C–C 105 to 107°)", "C5": "1 N at 1.17 Å and 1 S at 1.63 Å (N–C–S 178°)", "O1": "1 S at 1.47 Å and 1 Cd at 2.39 Å (S–O–Cd 123°)", "O2": "1 S at 1.45 Å", "S1": "1 C at 1.63 Å and 1 Cd at 2.71 Å (C–S–Cd 101°)", "S2": "2 O at 1.45 and 1.47 Å (117° apart) and 2 C at 1.79 and 1.81 Å"}, "lowest_mixture_of_other_formulas": [{"formula": "H2O", "space_group": "R-3", "share_of_atoms": 0.324, "formation_energy_eV_per_atom": -1.067, "structure_is_from": "the Materials Project"}, {"formula": "C", "share_of_atoms": 0.27}, {"formula": "(NH4)2S5", "space_group": "P2_1/c", "share_of_atoms": 0.203, "formation_energy_eV_per_atom": -0.3, "structure_is_from": "the Materials Project"}, {"formula": "(NH4)2S", "space_group": "Fm-3m", "share_of_atoms": 0.149, "formation_energy_eV_per_atom": -0.377, "structure_is_from": "OQMD"}, {"formula": "CdS", "space_group": "P6_3mc", "share_of_atoms": 0.054, "formation_energy_eV_per_atom": -0.786, "structure_is_from": "the Materials Project"}], "energy_above_that_mixture_meV_per_atom": 218}, "measured": ["Measured at 294 K: a = 5.914 Å, b = 8.556 Å, c = 9.441 Å, α = 115.25°, β = 96.15° and γ = 94.51° (Wang et al., Acta Crystallographica E, 2007; COD 2213404). The relaxed volume is 7.8% smaller. In the measured cell, the relaxed fractional coordinates put the farthest atom 0.83 Å from its measured place. One C atom's nearest N in the measured crystal lies at 1.15 Å, and in the relaxed one those two lie 1.17 Å apart. Either the calculation or the measurement may be at fault, since published coordinates are often much less sure than the cell.", "Measured: volume 11.50 Å³/atom (294 K, diffraction)."], "structure": {"cell": {"a": 5.957, "b": 8.532, "c": 9.362, "alpha": 121.98, "beta": 99.22, "gamma": 93.58}, "sites": [["N", "2i", 0.3613, 0.1417, 0.1524], ["H", "2i", 0.018, 0.4406, 0.8013], ["H", "2i", 0.0156, 0.74, 0.4233], ["H", "2i", 0.3079, 0.4932, 0.3434], ["H", "2i", 0.3468, 0.4775, 0.0785], ["H", "2i", 0.4296, 0.1066, 0.7016], ["H", "2i", 0.3781, 0.4193, 0.778], ["H", "2i", 0.4388, 0.7326, 0.4727], ["H", "2i", 0.4215, 0.761, 0.0759], ["Cd", "1a", 0, 0, 0], ["C", "2i", 0.0993, 0.6773, 0.3148], ["C", "2i", 0.3315, 0.6228, 0.3466], ["C", "2i", 0.4435, 0.6007, 0.202], ["C", "2i", 0.4311, 0.7788, 0.2009], ["C", "2i", 0.4382, 0.807, 0.8038], ["O", "2i", -0.0102, 0.8138, 0.1203], ["O", "2i", 0.2145, 0.0366, 0.423], ["S", "2i", 0.1609, 0.729, 0.7355], ["S", "2i", 0.1673, 0.8497, 0.2677]], "relaxed_in": "r²SCAN+rVV10", "before_relaxation": {"source": "a measured one from the Crystallography Open Database", "space_group": "P-1", "cell": {"a": 5.914, "b": 8.556, "c": 9.441, "alpha": 115.25, "beta": 96.15, "gamma": 94.51}, "sites": [["N", "2i", 0.3515, 0.1461, 0.1227], ["H", "2i", 0.0189, 0.3727, 0.7069], ["H", "2i", 0.0833, 0.7643, 0.4678], ["H", "2i", 0.2779, 0.4984, 0.3429], ["H", "2i", 0.3248, 0.5217, 0.1125], ["H", "2i", 0.4218, 0.1404, 0.713], ["H", "2i", 0.4263, 0.4329, 0.79], ["H", "2i", 0.4338, 0.6783, 0.4482], ["H", "2i", 0.4455, 0.7811, 0.1118], ["Cd", "1a", 0, 0, 0], ["C", "2i", 0.1152, 0.7082, 0.36], ["C", "2i", 0.3223, 0.6146, 0.3527], ["C", "2i", 0.4232, 0.6046, 0.2089], ["C", "2i", 0.4415, 0.7863, 0.2162], ["C", "2i", 0.4547, 0.8118, 0.8359], ["O", "2i", 0.0115, 0.8407, 0.159], ["O", "2i", 0.2399, 0.0393, 0.4174], ["S", "2i", 0.1779, 0.7463, 0.7756], ["S", "2i", 0.188, 0.8666, 0.2902]]}}, "notes_on_the_results": {"notes": ["DFT reaches this structure both by itself and after a learned potential has taken the relaxation's first steps. No distortion of lower symmetry was looked for, except any that an order of spins or orbitals brings, so the crystal may be unstable against one.", "Its volume ends 8% smaller than in the measured structure from which it began. The calculation leaves out thermal and zero-point expansion.", "The strongest bonds, judged by their lengths, form chains, and the shortest contact between those is H–O at 2.37 Å. Between atoms other than H it is C–O at 3.27 Å.", "No moments survive from a start with parallel spins.", "The band gap is direct, at the zone-boundary point k = (0, 0.5, 0). The conduction bands are as low at a point near k = (0.06, 0.37, 0.22), to within 0.01 eV. Here k is in the reciprocal axes of the conventional cell."]}, "run_times": {"relaxation_and_ground_state": ["The learned potential PET-MAD, first guess at the structure, which DFT may not use (37 atoms): 29 s on 4 vCPUs (AMD EPYC).", "r²SCAN+rVV10 single point, 2 runs (37 atoms, 36 k-points, spin-polarised): 14 to 19 s each on 16 vCPUs (AMD EPYC).", "r²SCAN+rVV10 relaxation, 5 runs (37 atoms): from 10 s (36 k-points, 2 steps) to 49 s (36 k-points, 17 steps) on 16 vCPUs (AMD EPYC), summing to 2.0 min.", "r²SCAN+rVV10 single point with band energies, 3 runs (37 atoms, 36 k-points): from 9 s (bands at 15 k-points) to 17 s (bands at 116 k-points) on 16 vCPUs (AMD EPYC), summing to 37 s.", "Together these used 53 vCPU-minutes."]}}